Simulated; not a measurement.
{"formula": "Cs2YNpSe4", "space_group": "P2/m", "property": "magnetic ground state among collinear orders", "method": {"name": "r²SCAN+rVV10", "program": "dft", "known_error": "On compounds of Ce, Yb and the actinides in our tests, it told rightly whether a magnet has a net moment or is an antiferromagnet in 29 of 41, and gave moments to 30 of 43 that have no magnetic order."}, "notes": ["The moments are spins alone, and a site's is that within a sphere whose radius is about 0.4 of its atom's shortest bond.", "A partly filled 5f shell has several states in r²SCAN, and a calculation can end in one that is up to 0.1 eV per atom above the lowest, with another gap and another ranking of the magnetic orders.", "The moments on neptunium are the spins alone, without the orbital moment, which opposes the spin and is usually as large or larger. The real moments on neptunium, and their order, may be quite different, or they may vanish.", "r²SCAN puts the filled 5f levels of neptunium too high and the empty ones too low, so the real gap may be much wider than r²SCAN's."], "caution": "Some of these results are doubtful; see the notes after them.", "structure": {"cell": {"a": 7.414, "b": 4.278, "c": 8.682, "beta": 106.55}, "sites": [["Cs", "1a", 0, 0, 0], ["Cs", "1e", 0.5, 0.5, 0], ["Y", "1f", 0, 0.5, 0.5], ["Np", "1g", 0.5, 0, 0.5], ["Se", "2m", 0.2235, 0, 0.6879], ["Se", "2n", 0.2643, 0.5, 0.3104]], "relaxed_in": "r²SCAN+rVV10", "starting_structure": "a calculated one from the Alexandria database"}, "values": {"magnetic_order": "antiferromagnetic", "kind_of_order_is_decided_in_this_method": true, "net_moment_μB_per_formula_unit": 0.0, "site_moments_μB": {"Np": [3.74, -3.74]}, "list_of_orders": [{"order": "the ground state's order (spins opposed in none of the Np–Np pairs at 4.28 Å, none at 7.42 Å and all at 8.66 Å)", "energy_meV_per_magnetic_atom": -201}, {"order": "spins opposed in all of the Np–Np pairs at 4.28 Å, none at 7.42 Å and none at 8.66 Å", "energy_meV_per_magnetic_atom": -198}, {"order": "spins opposed in none of the Np–Np pairs at 4.28 Å, all at 7.42 Å and all at 8.66 Å", "energy_meV_per_magnetic_atom": -1.8}, {"order": "parallel spins", "energy_meV_per_magnetic_atom": 0}]}, "ground_state": {"method": "r²SCAN+rVV10", "program": "dft", "energy_above_hull_meV_per_atom": 3}, "notes_on_the_results": {"notes": ["By their coarse meshes of k-points, the list's energies can be several meV off.", "Spins are parallel out to 8.56 Å, and opposed in all of the Np–Np pairs at 8.68 Å and in all at 9.68 Å. The spins form alternating (001) layers, 8.3 Å apart.", "This is the lowest state found from eight collinear starts. The list's distances and energies, per Np, are from rougher runs with fewer k-points, on the structure relaxed from parallel spins. With the two compared states relaxed and with the full k-points, this state lies 2.7 meV per Np below parallel spins. The list leaves out further states, from +0.9 up.", "The list's differences are far larger than the final runs', so its states probably have other fillings of the orbitals, and those differences aren't couplings of the spins.", "Its bands and formation energy have no values with spin–orbit coupling, since the further runs for that didn't find the crystal's gap again, even without the coupling.", "The sizes of their spin moments in μB with the coupling, and in brackets without it, are: Np 3.59 (3.74)."]}}